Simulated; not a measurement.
{"title": "A matched pair for the selective deposition of HfO₂: HfI₄, with BuPO₃H₂ as the inhibitor, on Ru(0001) and on HfO₂", "precursor": "HfI₄ [hafnium tetraiodide]", "inhibitor": "BuPO₃H₂ [butylphosphonic acid]", "co-reactant": "H₂O [water]", "series": ["Selective deposition: each precursor, after BuPO₃H₂ [butylphosphonic acid], on two surfaces. The first is bare Ru(0001), and the second is amorphous HfO₂ with 6.7 OH per nm²", "Selective deposition: HfI₄ [hafnium tetraiodide], after each inhibitor, on two surfaces. The first is bare Ru(0001), and the second is amorphous HfO₂ with 6.7 OH per nm²"], "method": "Plane-wave PAW DFT, on periodic slabs. Learned potentials quenched any glass and proposed the poses and paths, and r²SCAN+rVV10 refined the lowest, so it gives the structures, bond lengths and charges. The other functionals' energies are single points on those structures, with hybrids only where the slab has a gap. A lower pose or path may exist, and only a few sorts of first reaction were searched. On a layer those were up to three sorts at what is left of the surface, and one attack on the inhibitor.", "known_errors": "Such calculations failed our test of whether they predict a measured selectivity. A kinetic rule, which we fixed beforehand, turned their energies into a call of growth on one surface, on the other, or with no selectivity. It was right for 22 of 50 published cases (44%), where always saying “no selectivity” is right for 25. Of the 25 selective cases it got 6 and had 3 backwards, and it called 9 of the other 25 selective. Where all the functionals agreed it was right for 19 of 38. On 24 further cases it got 11, as does that same guess. This tests the slabs, the energies and that rule together, and says nothing of any one energy's accuracy. The simpler comparisons of rates that are given here weren't tested themselves, and neither they nor the methods' agreement should be read as a forecast of whether or where a film grows. Each surface is one small, ideal patch, which is taken to stay as it is. A rate is that of the most reactive site that was found, however scarce, so a face with few such sites can seem as reactive as one with many. Steps, grain boundaries, dirt, later reactions, the precursor's decomposition in the gas and the growth of nuclei are left out, so a ratio of first steps' rates isn't a film's selectivity. This method's transition states missed our check against measurements: r²SCAN+rVV10 put 18 of 19, mostly of small molecules on silicon and metals, lower against the gas than experiments do, and was off by 0.38 eV on average (76% of their mean size, or 3.7 decades in a rate at 250 °C), and rev-vdW-DF2 by 0.30 eV (59%). A second check judged r²SCAN+rVV10's mean errors by pass marks that we fixed beforehand. Its measurements are mostly of small molecules, and its desorptions mostly of weakly bound ones, near 200 K. The 55 free-energy barriers to desorption from metals were 22% off, mostly too high, which passes, but is no better than guessing one value for all (rev-vdW-DF2 was 30% off, mostly too low, and misses). Without Au and Ag r²SCAN+rVV10's error is 32%, which would miss. The 31 on bare oxides and graphite were 18% off, which passes (rev-vdW-DF2 was 29% off, and misses). The 20 prefactors of desorption were 1.5 decades off, mostly too high, which only just passes, but is no better than guessing one value for all. The 16 free-energy barriers to a first reaction on metals were 26% off, mostly too low, which misses (rev-vdW-DF2 was 26% off, mostly too low, and misses). The 14 free-energy barriers to a layer's decomposition on metals were 51% off, mostly too high, which misses, and is no better than guessing one value for all (rev-vdW-DF2 was 50% off, and misses). The worst was four times too high, in a perfect layer that left its fragments no free site, and 3 more layers gave no value. The 10 chances that a precursor reacts at a collision were 4.2 decades off, too high in 8, which misses, and is no better than guessing one value for all (rev-vdW-DF2 was 4.0 decades off, too high in 8, and misses). About half of those references are our estimates from the dose that saturates a face, whereas the calculation is for its best site. The 12 chances that H₂ or CH₄ reacts at a collision with a metal were 1.6 decades off, too high in 12, which passes (rev-vdW-DF2 was 1.0 decades off, too high in 10, and passes). The 43 full layers' densities were 27% off, which misses. On metals the outcome was right for 42 of 43 molecules that react on heating, and 18 of 27 that leave whole, which misses. Another 5 of its slowest cases hadn't ended. No rate was checked for a precursor of Mo, Ru or Hf, on a native oxide, or for any precursor on a layer.", "definitions": "Energies are electronic ones, in eV, with no zero-point term. A binding energy, a top and a reaction energy count from the surface and the molecule apart, and are negative where they lie lower. A reaction's top is its highest saddle, or what stands in for one, and its products may lie higher still. Its barrier is that top above the whole molecule's bound state, as it's given. No barrier was searched between that state and the gas or a path's start, so the desorption barrier is taken as the binding's size. A reaction's values are those of the site where its path was followed, and its product may lie lower at another. A table of the fastest reaction's rates takes each method's own fastest at each temperature. But on a layer each reaction's way in from the gas was followed too, and gives the top where it's the harder step. A layer's loss counts from the intact layer, with any co-reactant apart. It's that of one of the better-held molecules, so a weaker one may go sooner, and the last ones later. A method that has no value for it is given r²SCAN+rVV10's in the fates. Those and the uptakes are a freshly dosed layer's, before any co-reactant. A star marks what is bound to the surface, and ·H a molecule or ligand that has taken up a hydrogen.", "rates": {"about": "Rates are by transition-state theory, from each named method's energies on r²SCAN+rVV10's structures, with a value for each temperature. The spread is the range of the methods' logarithms. rev-vdW-DF2 and optB88-vdW are close kin, so their agreement shows little. Gases are ideal, with their translation, rigid rotation, symmetry number and spin. Calculated vibrations are r²SCAN+rVV10's harmonic ones, of the whole molecule and of the surface's light atoms that it engages. A small imaginary one counts as real, and any under 50 cm⁻¹ is raised to that. Vibrations from the clean face are r²SCAN+rVV10's harmonic ones for the same sort of state without the inhibitor, so they leave out any entropy that crowding takes. Estimated vibrations come from a rule of ours, which turns a gas's rigid motions into soft vibrations and is fitted to calculated ones, so their prefactors are only typical ones. On 919 calculated states, most of them outside that fit, it misses the free energy's thermal part by 12% on average (about 13-fold in a rate at 280 °C), and by far more with bulky ligands, so it's shifted to match a like calculated state where there is one. Every site is taken to cover 0.2 nm², to match the calculated one, to ignore its neighbours and to trap each molecule that strikes it while it's empty. Desorption follows from that by detailed balance. “At once” marks a constant over kT/h, about 10¹³ s⁻¹, where this theory fails and no spread is given. A reaction's rate is how fast an unreacted site is converted for good, if that were its only reaction. A product can fall back until its by-product leaves, or until a further step uses it up, which is assumed to take a second. Only the time that a site spends unreacted is counted, so a rate can exceed that step's. A reaction with no barrier, whose product lies below the bound molecule, is taken straight from the gas, with no wait as that molecule, so its rate is an upper limit. A layer's group that leaves as a molecule counts as lost only once it's in the gas. An H atom that splits off an arriving molecule on a metal is assumed not to return. The rate includes the wait for a molecule, so it can't exceed the collisions, and methods that all reach that limit may still differ on the barrier. Tunnelling, other conformers and a weakly bound molecule's free gliding are left out, so the spread isn't the whole error. These are single steps on an ideal face, and not rates of growth.", "celsius": [150, 250, 350], "pressures_Pa": {"precursor": 10, "inhibitor": 100, "co-reactant": 100}}, "surfaces": {"Ru(0001)": {"is": "bare Ru(0001)", "work_function_eV": {"r²SCAN+rVV10": 5.15}}, "HfO₂": {"is": "amorphous HfO₂ with 6.7 OH per nm²", "note": "This is one patch of 1.2 nm² of one glass, whose sites differ from each other and from other patches'.", "slab's_band_edges_from_the_vacuum_eV": {"r²SCAN+rVV10": {"highest_filled": -5.69, "lowest_empty": -1.4}, "HSE06-D3(BJ)": {"highest_filled": -6.39, "lowest_empty": -1.07}}}}, "precursor_on_the_clean_surfaces": {"Ru(0001)": {"cell": "1.01 nm², 64 atoms before the gas, 3×3 k-points and 510 eV", "whole_molecule": {"held_by": "4 bonds between its Hf and the face's Ru and 10 bonds between its I and the face's Ru", "shortest_distances_Å": {"its Hf to the face's Ru": 2.44, "its I to the face's Ru": 2.74}, "its_most_stretched_bond": "Hf–I, by 19%", "bader_charge_of_the_bound_molecule_e": 0.06, "binding_energy_eV": {"r²SCAN+rVV10": -5.67, "rev-vdW-DF2": -5.01, "optB88-vdW": -4.68, "spread": "0.99 eV (17%)"}, "vibrations": "calculated", "desorption": {"log10_prefactor_per_second_at_250_C": 17.5, "log10_rate_constant_per_second": {"r²SCAN+rVV10": [-48.7, -36.0, -27.4], "rev-vdW-DF2": [-40.9, -29.7, -22.1], "optB88-vdW": [-36.9, -26.5, -19.4], "spread": [11.8, 9.5, 8.0]}}}, "fastest_reaction_by_r²SCAN+rVV10_at_250_C": {"equation": "HfI₄ → HfI₃* + I*", "doubts": ["Some of these results are doubtful; see the notes after them."], "sort": "scission of its Hf–I bond", "lengths_at_its_top_Å": {"Hf–I, parting": 3.47}, "bader_charge_of_the_gas's_atoms_at_its_end_e": 0.1, "reaction_energy_eV": {"r²SCAN+rVV10": -5.75, "rev-vdW-DF2": -5.07, "optB88-vdW": -4.72, "spread": "1.03 eV (18%)"}, "vibrations": "calculated", "log10_prefactor_per_second_at_250_C": 12.1, "notes_on_the_results": {"doubts": ["By r²SCAN+rVV10 at 250 °C its product mostly falls back, so its rate rests on the assumed further step, and would be higher if that is quicker, as when its parts move apart on the metal or one of them desorbs.", "Its reaction energy is that of a lower form of the product, to which no way was calculated."]}}}, "HfO₂": {"cell": "1.19 nm², 105 atoms before the gas, 1×1 k-points and 540 eV", "whole_molecule": {"held_by": "2 bonds between its Hf and the face's O, 1 bond between its I and the face's Hf and 1 hydrogen bond between its I and the face's H", "shortest_distances_Å": {"its Hf to the face's O": 2.12, "its I to the face's Hf": 3.34, "its I to the face's H": 2.65}, "its_most_stretched_bond": "Hf–I, by 9%", "bader_charge_of_the_bound_molecule_e": -0.06, "binding_energy_eV": {"r²SCAN+rVV10": -2.93, "rev-vdW-DF2": -2.4, "optB88-vdW": -2.66, "HSE06-D3(BJ)": -3.43, "ωB97M-V": -3.24, "spread": "1.03 eV (35%)"}, "vibrations": "calculated", "desorption": {"log10_prefactor_per_second_at_250_C": 18.2, "log10_rate_constant_per_second": {"r²SCAN+rVV10": [-15.3, -8.9, -4.6], "rev-vdW-DF2": [-9.0, -3.8, -0.3], "optB88-vdW": [-12.1, -6.3, -2.4], "HSE06-D3(BJ)": [-21.3, -13.7, -8.6], "ωB97M-V": [-19.0, -11.9, -7.1], "spread": [12.3, 9.9, 8.3]}}}, "fastest_reaction_by_r²SCAN+rVV10_at_250_C": {"equation": "O–H* + HfI₄ → O–HfI₃* + HI", "sort": "exchange of its I with the face's O–H", "lengths_at_its_top_Å": {"O–H, parting": 1.58, "H–I, forming": 1.71, "Hf–O, forming": 1.9}, "reaction_energy_with_the_by_product_in_the_gas_eV": {"r²SCAN+rVV10": -1.89, "rev-vdW-DF2": -1.6, "optB88-vdW": -1.78, "HSE06-D3(BJ)": -2.25, "ωB97M-V": -2.11, "spread": "0.65 eV (34%)"}, "desorption_barrier_of_the_by_product_eV": {"r²SCAN+rVV10": 0.52, "rev-vdW-DF2": 0.42, "optB88-vdW": 0.55, "HSE06-D3(BJ)": 0.69, "ωB97M-V": 0.59, "spread": "0.27 eV (52%)"}, "vibrations": "calculated and estimated", "log10_prefactor_per_second_at_250_C": 12.4}, "other_reactions": [{"equation": "HfI₄ → HfI₃* + I*", "r²SCAN+rVV10": {"reaction_energy_eV": -2.54}, "notes_on_the_results": {"doubts": ["At 250 °C its product mostly falls back."]}}]}}, "inhibitor_on_the_clean_surfaces": {"Ru(0001)": {"cell": "1.01 nm², 64 atoms before the gas, 3×3 k-points and 540 eV", "whole_molecule": {"held_by": "1 bond between its O and the face's Ru", "shortest_distances_Å": {"its O to the face's Ru": 2.14}, "bader_charge_of_the_bound_molecule_e": -0.06, "binding_energy_eV": {"r²SCAN+rVV10": -1.78, "rev-vdW-DF2": -1.46, "optB88-vdW": -1.57, "spread": "0.32 eV (18%)"}, "vibrations": "calculated", "desorption": {"log10_prefactor_per_second_at_250_C": 18.9, "log10_rate_constant_per_second": {"r²SCAN+rVV10": [-2.1, 2.0, 4.7], "rev-vdW-DF2": [1.8, 5.1, 7.3], "optB88-vdW": [0.4, 4.0, 6.4], "spread": [3.9, 3.1, 2.6]}}}, "fastest_reaction_by_r²SCAN+rVV10_at_250_C": {"equation": "BuPO₃H₂ → O₂P(OH)Bu* + H*, by O–H scission", "sort": "scission of its O–H bond", "lengths_at_its_top_Å": {"O–H, parting": 1.25}, "bader_charge_of_the_gas's_atoms_at_its_end_e": -0.94, "vibrations": "calculated", "log10_prefactor_per_second_at_250_C": 12.6}, "other_reactions": [{"equation": "BuPO₃H₂ → C₄H₁₀O₃P* + H*, by C–H scission", "doubts": ["Some of these results are doubtful; see the notes after them."], "notes_on_the_results": {"doubts": ["On its path the molecule comes near its periodic image, so the values include that contact.", "Its reaction energy is that of a lower form of the product, to which no way was calculated."]}}]}, "HfO₂": {"cell": "1.19 nm², 105 atoms before the gas, 1×1 k-points and 540 eV", "whole_molecule": {"held_by": "1 bond between its O and the face's Hf and 2 hydrogen bonds between its H and the face's O", "shortest_distances_Å": {"its O to the face's Hf": 2.17, "its H to the face's O": 1.44}, "its_most_stretched_bond": "O–H, by 10%", "bader_charge_of_the_bound_molecule_e": -0.06, "binding_energy_eV": {"r²SCAN+rVV10": -2.2, "rev-vdW-DF2": -1.91, "optB88-vdW": -2.15, "HSE06-D3(BJ)": -2.32, "ωB97M-V": -2.15, "spread": "0.41 eV (19%)"}, "vibrations": "calculated", "desorption": {"log10_prefactor_per_second_at_250_C": 20.8, "log10_rate_constant_per_second": {"r²SCAN+rVV10": [-5.4, -0.3, 3.0], "rev-vdW-DF2": [-1.9, 2.5, 5.4], "optB88-vdW": [-4.8, 0.1, 3.4], "HSE06-D3(BJ)": [-6.8, -1.5, 2.1], "ωB97M-V": [-4.7, 0.2, 3.5], "spread": [4.9, 4.0, 3.3]}}}, "fastest_reaction_by_r²SCAN+rVV10_at_250_C": {"equation": "OH* + BuPO₃H₂ → O₂P(OH)Bu* + H₂O", "doubts": ["Some of these results are doubtful; see the notes after them."], "sort": "condensation of its O–H with the face's O–H group", "lengths_at_its_top_Å": {"O–H, parting": 1.61, "H–O, forming": 0.99, "Hf–O, forming": 2.83}, "vibrations": "calculated and estimated", "log10_prefactor_per_second_at_250_C": 12.7, "notes_on_the_results": {"doubts": ["Another proposed path, which might be lower, came to nothing in DFT.", "One of its bonds parts where no saddle was located, so its saddle is that of another stage."]}}, "other_reactions": [{"equation": "BuPO₃H₂ → PC₄H₁₀O₃* + H*", "notes_on_the_results": {"doubts": ["No barrier was found."]}}, {"equation": "BuPO₃H₂ → O₂P(OH)Bu* + H*, by O–H scission", "doubts": ["Some of these results are doubtful; see the notes after them."], "notes_on_the_results": {"doubts": ["At 250 °C its product mostly falls back.", "Another proposed path, which might be lower, came to nothing in DFT."]}}]}}, "inhibitor_layers": {"Ru(0001)": {"form": "a layer of PC₄H₁₀O₃ from BuPO₃H₂, held by O–Ru bonds (BuPO₃H₂ → PC₄H₁₀O₃* + ½ H₂)", "molecules_in_the_cell": 9, "molecules_per_nm2": 5.7, "height_Å": 8.9, "bonds_to_the_face": {"O–Ru": {"for_each_molecule": 2.3, "mean_Å": 2.16}}, "share_of_the_face_hidden_from_above": 1.0, "widest_opening_from_above_Å": 0.0, "widest_opening_with_one_missing_Å": 2.2, "energy_of_adding_the_first_eV": {"r²SCAN+rVV10": -2.27, "rev-vdW-DF2": -1.89, "optB88-vdW": -2.03, "spread": "0.38 eV (17%)"}, "loss_by_heat": {"equation": "2 PC₄H₁₀O₃* → P₂C₈H₁₈O₅* + H₂O*", "doubts": ["An acid's layer on a metal may also decompose by C–H scission, which wasn't searched, and so may go far sooner than this.", "Some of these results are doubtful; see the notes after them."], "vibrations": "calculated and estimated", "notes_on_the_results": {"doubts": ["By r²SCAN+rVV10 at 250 °C its product mostly falls back, so its rate of crossing is an upper limit on its decomposing by this path.", "Bonds other than its own changed too, and the energies include that.", "In 2 PC₄H₁₀O₃* → P₂C₈H₁₈O₅* + H₂O* nothing was followed to the gas. Its products lie where the path ended, which may be far above their lowest places. So the molecule may decompose nearly as fast as it crosses that top."]}}, "loss_by_H₂O": {"equation": "C₄H₁₀O₃P* + H₂O → BuPO₃H₂ + OH* (one of its paths)", "doubts": ["Some of these results are doubtful; see the notes after them."], "note": "In r²SCAN+rVV10 its top is crossed far faster than this, and the rate is set by the escape of what leaves.", "vibrations": "calculated", "notes_on_the_results": {"doubts": ["This is of H₂O's binding. The face has rearranged under the bound molecule, in that 1 of its Ru–O bonds parted. The binding includes that, and no barrier to it was searched for."]}}}, "HfO₂": {"form": "a layer of PC₄H₁₀O₃ from BuPO₃H₂, held by O–Hf bonds, in place of some of the face's OH (BuPO₃H₂ + OH* → PC₄H₁₀O₃* + H₂O)", "doubts": ["Some of these results are doubtful; see the notes after them."], "molecules_in_the_cell": 4, "molecules_per_nm2": 3.3, "height_Å": 5.4, "bonds_to_the_face": {"O–Hf": {"for_each_molecule": 2.0, "mean_Å": 2.19}}, "hydrogen_bonds": {"the face's O–H to its O": {"for_each_molecule": 0.5, "mean_Å": 2.08}, "its O–H to the face's O": {"for_each_molecule": 0.5, "mean_Å": 1.73}}, "share_of_the_face_hidden_from_above": 0.93, "widest_opening_from_above_Å": 1.6, "widest_opening_with_one_missing_Å": 3.3, "face's_protons_left_in_the_cell": {"O–H": 4}, "energy_of_adding_the_first_eV": {"r²SCAN+rVV10": -2.15, "rev-vdW-DF2": -1.81, "optB88-vdW": -2.03, "HSE06-D3(BJ)": -2.25, "ωB97M-V": -2.28, "spread": "0.47 eV (22%)"}, "loss_by_heat": {"equation": "C₄H₁₀O₃P* + H* → BuPO₃H₂", "doubts": ["Some of these results are doubtful; see the notes after them."], "note": "In r²SCAN+rVV10 its top is crossed far faster than this, and the rate is set by the escape of what leaves.", "reaction_energy_with_the_by_product_in_the_gas_eV": {"r²SCAN+rVV10": 4.0, "optB88-vdW": 3.91, "HSE06-D3(BJ)": 4.0, "ωB97M-V": 4.18}, "vibrations": "calculated and estimated", "notes_on_the_results": {"doubts": ["Its top has no imaginary vibration among the atoms that were moved, so it's very flat, or needs more of the face to move.", "The layer is crowded, in that its weakest molecule gains up to 0.8 eV less than a lone one in r²SCAN+rVV10. Any one molecule's loss can relieve that, so a fast loss may only thin the layer."]}}, "loss_by_H₂O": {"equation": "C₄H₁₀O₃P* + H₂O → BuPO₃H₂ + OH*", "doubts": ["Some of these results are doubtful; see the notes after them."], "note": "In r²SCAN+rVV10 its top is crossed far faster than this, and the rate is set by the escape of what leaves.", "vibrations": "calculated", "notes_on_the_results": {"doubts": ["Its saddle is very loose, or another motion's.", "This is of H₂O's binding. The face has rearranged under the bound molecule, in that 1 of its Hf–O bonds parted. The binding includes that, and no barrier to it was searched for.", "The layer is crowded, in that its weakest molecule gains up to 0.8 eV less than a lone one in r²SCAN+rVV10. Any one molecule's loss can relieve that, so a fast loss may only thin the layer."]}}, "notes_on_the_results": {"doubts": ["A proton moved as the first molecule relaxed, so that its energy is that of PC₄H₉O₃, and not quite its equation's.", "Its first molecule's energy is -2.15 eV in r²SCAN+rVV10, where the separate calculation of its reactions on the clean face gave -1.65, at another site or in another pose or cell."]}}}, "precursor_on_a_full_layer": {"Ru(0001)": {"cell": "1.57 nm², with 262 atoms in the slab and its layer, 2×2 k-points and a cutoff of 540 eV", "whole_molecule": {"held_by": "no bond or hydrogen bond, going by distances", "shortest_distances_Å": {"its I to an inhibitor's H": 3.27}, "height_of_its_Hf_above_the_undisturbed_layer's_highest_heavy_atom_Å": 2.7, "bader_charge_of_the_bound_molecule_e": -0.08, "binding_energy_eV": {"r²SCAN+rVV10": -0.53, "rev-vdW-DF2": -0.5, "optB88-vdW": -0.71, "spread": "0.21 eV (40%)"}, "vibrations": "estimated", "desorption": {"log10_prefactor_per_second_at_250_C": 17.8, "log10_rate_constant_per_second": {"r²SCAN+rVV10": [11.5, 12.7, "at once"], "rev-vdW-DF2": [11.9, 13.0, "at once"], "optB88-vdW": [9.3, 10.9, 12.0], "spread": [2.6, 2.1, null]}}}, "notes_on_the_results": {"doubts": ["The search met a form of the layer that lies 0.36 eV below the one that it was given, and its energies count from that."]}}, "HfO₂": {"cell": "1.19 nm², with 169 atoms in the slab and its layer, 1×1 k-points and a cutoff of 540 eV", "not_searched": ["The clean face's reaction HfI₄ → HfI₃* + I* wasn't searched here."], "whole_molecule": {"held_by": "no bond or hydrogen bond, going by distances", "shortest_distances_Å": {"its I to an inhibitor's H": 3.09}, "height_of_its_Hf_above_the_undisturbed_layer's_highest_heavy_atom_Å": 2.0, "bader_charge_of_the_bound_molecule_e": 0.06, "binding_energy_eV": {"r²SCAN+rVV10": -0.61, "rev-vdW-DF2": -0.53, "optB88-vdW": -0.8, "HSE06-D3(BJ)": -0.85, "ωB97M-V": -0.74, "spread": "0.32 eV (52%)"}, "vibrations": "estimated", "desorption": {"log10_prefactor_per_second_at_250_C": 17.8, "log10_rate_constant_per_second": {"r²SCAN+rVV10": [11.8, 13.0, "at once"], "rev-vdW-DF2": [12.8, "at once", "at once"], "optB88-vdW": [9.5, 11.1, 12.2], "HSE06-D3(BJ)": [9.0, 10.7, 11.8], "ωB97M-V": [10.3, 11.7, 12.7], "spread": [3.8, null, null]}}}}}, "precursor_on_a_layer_with_one_molecule_missing": {"Ru(0001)": {"cell": "1.57 nm², with 244 atoms in the slab and its layer, 2×2 k-points and a cutoff of 540 eV", "whole_molecule": {"held_by": "no bond or hydrogen bond, going by distances", "shortest_distances_Å": {"its Hf to an inhibitor's H": 3.26}, "height_of_its_Hf_above_the_undisturbed_layer's_highest_heavy_atom_Å": 2.5, "bader_charge_of_the_bound_molecule_e": -0.08, "binding_energy_eV": {"r²SCAN+rVV10": -0.5, "rev-vdW-DF2": -0.46, "optB88-vdW": -0.67, "spread": "0.21 eV (42%)"}, "vibrations": "estimated", "desorption": {"log10_rate_constant_per_second": {"r²SCAN+rVV10": ["at once", "at once", "at once"], "rev-vdW-DF2": ["at once", "at once", "at once"], "optB88-vdW": [11.2, 12.4, "at once"]}}}, "notes_on_the_results": {"doubts": ["The search met a form of the layer that lies 0.59 eV below the one that it was given, and its energies count from that."]}}, "HfO₂": {"cell": "1.19 nm², with 153 atoms in the slab and its layer, 1×1 k-points and a cutoff of 540 eV", "not_searched": ["The clean face's reaction HfI₄ → HfI₃* + I* wasn't searched here."], "whole_molecule": {"held_by": "bonding of its Hf to an inhibitor's O and hydrogen bonding of its I to an inhibitor's H", "shortest_distances_Å": {"its I to an inhibitor's H": 2.33, "its Hf to an inhibitor's O": 1.96}, "height_of_its_Hf_above_the_undisturbed_layer's_highest_heavy_atom_Å": -1.5, "bader_charge_of_the_bound_molecule_e": 0.01, "binding_energy_eV": {"r²SCAN+rVV10": -1.53, "rev-vdW-DF2": -1.28, "optB88-vdW": -1.55, "HSE06-D3(BJ)": -2.03, "ωB97M-V": -1.87, "spread": "0.75 eV (49%)"}, "vibrations": "estimated", "desorption": {"log10_prefactor_per_second_at_250_C": 18.1, "log10_rate_constant_per_second": {"r²SCAN+rVV10": [0.1, 3.5, 5.9], "rev-vdW-DF2": [3.1, 6.0, 7.9], "optB88-vdW": [-0.2, 3.3, 5.7], "HSE06-D3(BJ)": [-5.9, -1.3, 1.8], "ωB97M-V": [-4.0, 0.2, 3.1], "spread": [9.0, 7.3, 6.1]}}}, "fastest_reaction_by_r²SCAN+rVV10_at_250_C": {"equation": "[C₄H₉O₃P]H* + HfI₄ → [C₄H₉O₃P]HfI₃* + HI, where the inhibitor's group is in square brackets", "sort": "an attack at the inhibitor's own O–H", "lengths_at_its_top_Å": {"O–H, parting": 1.44, "H–I, forming": 1.78, "Hf–O, forming": 2.2}, "reaction_energy_with_the_by_product_in_the_gas_eV": {"r²SCAN+rVV10": -1.24, "rev-vdW-DF2": -1.0, "optB88-vdW": -1.23, "HSE06-D3(BJ)": -1.5, "ωB97M-V": -1.62, "spread": "0.62 eV (50%)"}, "desorption_barrier_of_the_by_product_eV": {"r²SCAN+rVV10": 0.71, "rev-vdW-DF2": 0.68, "optB88-vdW": 0.8, "HSE06-D3(BJ)": 0.87, "ωB97M-V": 0.61, "spread": "0.26 eV (37%)"}, "vibrations": "calculated and estimated", "log10_prefactor_per_second_at_250_C": 13.1}}}, "comparison": {"about": "These are calculated steps on ideal slabs, and no forecast of whether or where a film grows, even where the methods agree. A rule that we built on such steps called 22 of 50 published cases of selective deposition rightly (44%), where always saying “no selectivity” gets 25. What follows comes from the same states as the rates above. The precursor's uptake is how often an empty site gains it for at least a second. Where the bound molecule stays that long, every collision is assumed to count, less any that a calculated saddle before that state turns back. Otherwise it's the collisions times the chance of its likeliest reaction that leaves its central atom there. It has a range where a product can fall back or carry that atom off, or where the whole molecule, if it ignored its neighbours, would fill most sites but leaves within a second, as the further step that uses that state up takes a second or no time. Where r²SCAN+rVV10 has a by-product leave within that second, its calculated exit is the further step, and gives no range. By our own criterion the inhibitor stays where a lone molecule takes the layer's form within 100 s at 100 Pa, and then can't return to the gas within a second. A form that loses an H to a metal, or an acidic one to a bare metallic nitride's N or a metal's adsorbed O (whose hop to the metal is assumed), stays instead unless it's over 0.2 eV uphill in free energy, with that H adsorbed or gone as H₂ at 0.1 Pa, and always where we lack the H's energy. The layer is then taken to be complete, unless heat removes one of its molecules, or takes one over the top of a scission on a metal (other than a β hydrogen's), within a second, which may only thin it, and the precursor then has no rate. Nor has it where a form that wouldn't last crosses such a top, or loses one of two fragments other than H, sooner than it returns to the gas. Otherwise, where no form stays the surface is taken to be clean, though a few molecules may still break there, and where only another form does, whose layer wasn't calculated, the precursor has no rate. A layer is full by our own cut-off on what a further molecule gains, and a missing molecule's site is as it was before the inhibitor came. Further bonds, cross-links and reactions of a molecule's leftover ligands are left out, and only a few sorts of loss were searched. A form that has given off a by-product is assumed not to return, though on a hydroxylated oxide it might, by taking a neighbouring OH's proton.", "the_inhibitor's_fate": {"Ru(0001)": {"note": "These leave out a possible way of decomposing, which wasn't searched.", "rev-vdW-DF2": ["stays", "stays", "thins or decomposes"], "optB88-vdW": ["stays", "stays", "thins or decomposes"]}, "HfO₂": {"r²SCAN+rVV10": ["stays", "stays", "stays"], "rev-vdW-DF2": ["stays", "stays", "stays"], "optB88-vdW": ["stays", "stays", "stays"], "HSE06-D3(BJ)": ["stays", "stays", "stays"], "ωB97M-V": ["stays", "stays", "stays"]}}, "log10_of_the_precursor's_uptake_on_Ru(0001)_over_that_on_HfO₂": {"without the inhibitor": {"r²SCAN+rVV10": [0.0, 0.0, 0.0], "rev-vdW-DF2": [0.0, 0.0, 0.0], "optB88-vdW": [0.0, 0.0, 0.0], "spread": [0.0, 0.0, 0.0]}}, "at_250_C": {"the inhibitor": "By r²SCAN+rVV10, on Ru(0001) the inhibitor stays, and on HfO₂ it stays. On Ru(0001) the layer may decompose far sooner than calculated, by a scission that wasn't searched. On HfO₂ one more molecule would still lower the free energy, by up to 0.8 eV, so a real layer may be denser, and may block better. The film's own surface is like HfO₂, so in this model further doses of the inhibitor would fare on the film as they do there.", "without the inhibitor": "By r²SCAN+rVV10, on Ru(0001) the precursor binds by 5.7 eV and stays, and is assumed to be taken up at every collision, which is an upper limit, as any barrier on its way in is left out. On HfO₂ the precursor binds by 2.9 eV and stays, and is assumed to be taken up at every collision, which is an upper limit, as any barrier on its way in is left out. Its calculated uptake is within tenfold on the two by all 3 methods. It's over 1 s⁻¹ on both by all 3 methods."}}, "run_times": {"about": "Measured hours of all the calculations that this pair draws on, most of which other records share. A card is a GPU.", "programs": ["dft", "dft", "PET-MAD-S 1.6.0", "dft-python", "simple-dftd3 1.7"], "r²SCAN+rVV10": {"core_hours": 2416.7, "card_hours": 0.07}, "rev-vdW-DF2": {"core_hours": 306.91}, "optB88-vdW": {"core_hours": 338.43}, "HSE06-D3(BJ)": {"core_hours": 37.81, "card_hours": 0.29}, "ωB97M-V": {"core_hours": 195.46, "card_hours": 0.69}, "searches, and other runs": {"core_hours": 1312.8, "card_hours": 0.29}}}